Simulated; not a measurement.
{"formula": "Mg2(PO4)Cl", "space_group": "Pna2_1", "property": "elastic stiffness", "method": {"name": "r²SCAN, from the stresses under strains of about 1% with the atoms relaxed, at 0 K", "program": "dft", "known_error": "In our tests of r²SCAN on semiconductors and insulators without moments, the bulk modulus was typically 6% from the measured one (167 crystals), and the shear modulus 4%, mostly too high (57)."}, "notes": ["The constants are the independent ones, in Voigt's notation, with x along a and y in the plane of a and b.", "The first three moduli are a polycrystal's, as Hill's means of Reuss's and Voigt's bounds, and they give the sound speeds and the Debye temperature. The hydrostatic bulk modulus is a single crystal's, in the limit of zero pressure. The minimum conductivity is Cahill's estimate of what vibrations alone would carry in the same solid fully disordered, at high temperature, and isn't the crystal's.", "An elastically stable crystal can still have unstable vibrations.", "The remaining notes are on the crystal's structure and ground state.", "The gap in r²SCAN is typically 20 to 30% too narrow, by our tests."], "values": {"bulk_modulus_GPa": 81.8, "shear_modulus_GPa": 38.6, "young_modulus_GPa": 100, "poisson_ratio": 0.3, "elastically_stable": true, "elastic_constants_GPa": {"C11": 143, "C12": 57.1, "C13": 45.7, "C22": 122, "C23": 54.1, "C33": 160, "C44": 45.6, "C55": 38.2, "C66": 25.8}, "density_g_per_cm3": 2.85, "hydrostatic_bulk_modulus_GPa": 81.5, "bulk_modulus_bounds_GPa": [81.5, 82.1], "shear_modulus_bounds_GPa": [37.4, 39.8], "universal_anisotropy_index": 0.32, "bulk_over_shear_modulus": 2.12, "young_moduli_along_x_y_z_GPa": [113, 90.1, 133], "linear_compressibilities_along_x_y_z_per_TPa": [3.97, 4.81, 3.48], "longitudinal_sound_speed_km_per_s": 6.84, "transverse_sound_speed_km_per_s": 3.68, "mean_sound_speed_km_per_s": 4.11, "debye_temperature_K": 520, "minimum_lattice_thermal_conductivity_W_per_m_K": 1.4}, "structure": {"cell": {"a": 10.961, "b": 7.913, "c": 4.812}, "sites": [["Mg", "4a", 0.1213, 0.0978, 0], ["Mg", "4a", 0.1276, 0.6644, 0.007], ["P", "4a", 0.167, 0.88, 0.4516], ["O", "4a", 0.0425, 0.8781, 0.2945], ["O", "4a", 0.1521, 0.8808, 0.7679], ["O", "4a", 0.2305, 0.0405, 0.3457], ["O", "4a", 0.2335, 0.7215, 0.3465], ["Cl", "4a", 0.0623, 0.3775, 0.2544]], "relaxed_in": "r²SCAN", "starting_structure": "a calculated one from the Materials Project"}, "ground_state": {"method": "r²SCAN", "program": "dft", "energy_above_hull_meV_per_atom": 3, "magnetic_order": "none"}, "run_times": {"this_property": ["r²SCAN relaxation in a fixed cell for the elastic constants, 7 runs (32 atoms, 48 k-points): from 17 s (1 step) to 41 s (6 steps) on 16 vCPUs (AMD EPYC), summing to 3.9 min."]}}